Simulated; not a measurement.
{"formula": "CoMn2Se4", "space_group": "C2/m", "property": "orbital make-up of the electronic states", "method": {"name": "r²SCAN, with Löwdin's projections of the states", "program": "our DFT code", "known_error": "In our tests on 61 crystals, our DFT code and VASP agreed within 0.05 eV on a centre and 1 point on a share nine times in ten, but another choice of orbitals often changes a share by 10 to 60% of itself, and typically moves a centre by 0.1 eV, or by 0.3 for an early metal's d and 0.7 for a metal's p."}, "notes": ["Our DFT code projects the states on free atoms' orbitals, made orthogonal by Löwdin's method, and our own script averages over energy, so counts and shares are approximate.", "A shell's centre is the mean energy of the middle 80% of its filled states, over all its element's atoms, and its marks are the means around their 10% and 90% points. Its count includes its share of the bonds, so a formally empty shell has one too.", "Energies are from the Fermi level, and states are counted down to −12 eV, or −17 for Se 4p. A shell may have gaps between its marks, so its centre is a mean and needn't be a level. Weight in a distant band can pull a mark far out, and the centre too.", "Densities of states are of both spins, and are converged to about 5%, except beside narrow peaks and in dips. Those at the Fermi level are averaged over about 0.1 eV, so beside a steep edge they take in its tail.", "The rest of the states lies in shells that aren't named, such as most elements' outer s, or in no orbital, as between the atoms. Most metals' empty p shells aren't projected on, so their neighbours' counts and shares take in part of that weight.", "These states are calculated without spin–orbit coupling, which would split Se 4p.", "The remaining notes are on the crystal's structure and ground state.", "Without a U, r²SCAN can turn an insulating sulfide or selenide with moments into a metal, as r²SCAN did GaV₄S₈ in our tests, though most such metals had no gap in HSE06 either.", "r²SCAN can give a metal moments that are too large, or that the real one lacks, and can choose the wrong order."], "values": {"filled_shells": {"Co 3d": {"electrons_per_atom": 7.7, "centre_eV": -1.85, "lower_mark_eV": -4.1, "upper_mark_eV": -0.8}, "Mn 3d": {"electrons_per_atom": 5.3, "centre_eV": -3.63, "lower_mark_eV": -5.0, "upper_mark_eV": -1.8}, "Se 4p": {"electrons_per_atom": 4.7, "centre_eV": -3.67, "lower_mark_eV": -5.9, "upper_mark_eV": -1.1}}, "states_at_the_fermi_level_per_eV_per_atom": 0.37, "mean_states_per_eV_per_atom_in_ranges_from_the_fermi_level": {"−1.5 to 0 eV": 0.67, "−0.3 to 0 eV": 0.36, "0 to 0.3 eV": 0.38, "0 to 1.5 eV": 0.55}, "shares_at_the_fermi_level_percent": {"Se 4p": 63, "Mn 3d": 17, "Co 3d": 14, "the rest": 5}, "states_at_the_fermi_level_per_eV_per_atom_of_its_element": {"Co 3d": 0.36, "Mn 3d": 0.23, "Se 4p": 0.41}}, "structure": {"cell": {"a": 12.697, "b": 3.735, "c": 6.389, "beta": 119.35}, "sites": [["Co", "2a", 0, 0, 0], ["Mn", "4i", 0.2605, 0, 0.279], ["Se", "4i", 0.112, 0, 0.4409], ["Se", "4i", 0.3725, 0, 0.029]], "relaxed_in": "r²SCAN", "starting_structure": "a calculated one from the Alexandria database"}, "ground_state": {"method": "r²SCAN", "program": "our DFT code", "energy_above_hull_meV_per_atom": 68, "magnetic_order": "ferromagnetic"}, "notes_on_the_results": {"notes": ["Within 1.5 eV of the Fermi level the density of states, per eV and atom and averaged over about 0.1 eV, is highest (1.33) at −0.90 eV. It stays above half of that from −1.23 to −0.73 eV. Within 1.5 eV of the Fermi level it is lowest (0.35) at +0.65 eV."]}, "run_times": {"this_property": ["Our DFT code, r²SCAN single point with density of states (7 atoms, 700 k-points, 4,332-point k-mesh for the density of states, spin-polarised): 2.4 min on 16 vCPUs (AMD EPYC)."]}}